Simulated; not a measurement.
{"formula": "Cu3SbSe3", "space_group": "Pnma", "property": "point defect", "of": {"defect": "F on Se's site", "site": ["Se", "8d", 0.1576, 0.0598, 0.8449]}, "method": {"name": "HSE06 supercell at one k-point, with the atoms held where r²SCAN left them after a search in PBEsol, and corrected for its size", "program": "VASP 6.6.1, with our DFT code for the band gap and the permittivities, and pydefect 0.10.1 for the correction"}, "notes": ["Only the nearest neighbours are listed, so longer bonds may be left out.", "The remaining notes are on the crystal's structure and ground state.", "r²SCAN puts Cu's and Ag's filled d levels too high, so such a compound's gap is typically 0.6 to 1.1 eV too narrow, and can close."], "caution": "Some of these results are doubtful; see the notes after them.", "values": {"host_band_gap_eV": 1.32, "stable_charges": [1, -1], "transition_levels": [{"charges": "+1/-1", "above_valence_band_eV": 0.81, "below_conduction_band_eV": 0.51}]}, "structure": {"cell": {"a": 8.017, "b": 10.604, "c": 6.829}, "sites": [["Cu", "4c", 0.209, 0.25, 0.0532], ["Cu", "8d", 0.1034, 0.0508, 0.2269], ["Sb", "4c", 0.2472, 0.25, 0.6165], ["Se", "4c", 0.0089, 0.25, 0.3555], ["Se", "8d", 0.1576, 0.0598, 0.8449]], "relaxed_in": "r²SCAN", "starting_structure": "a measured one from the Crystallography Open Database"}, "ground_state": {"method": "r²SCAN", "program": "our DFT code", "energy_above_hull_meV_per_atom": 31, "magnetic_order": "none"}, "notes_on_the_results": {"notes": ["Charges from +1 to −1 were calculated, in a supercell of 56 atoms whose images lie 10.5 Å apart. There, at one mean-value k-point, away from Γ, VASP relaxed 13 defect structures with PBEsol, and then, with r²SCAN, the best at each charge that the defect held. A relaxation stops, often at its first step in the second functional, once it is predicted to gain under 4 meV more in the first or 8 meV in the second, and that gain is counted. One that runs out of steps may have up to 50 meV left. The size correction (after Kumagai and Oba) uses a static permittivity of 12.2 to 18.9 by axis. Of two sites it is on the one that is lowest at a charge of +1, by 0.16 eV in PBEsol. Its other charges were started only there, and on another site its levels may differ.", "VASP then ran HSE06 on three of the defect's structures and on the perfect cell, with the atoms held. Those are the states that were stable in r²SCAN or might become so, and the hybrid hasn't tested any other charge. The valence-band top is the perfect cell's highest level, moved by r²SCAN's step from its k-point to the true top, and the gap of 1.3 eV is HSE06's by our DFT code. These values leave out spin–orbit coupling, which narrows the ground state's gap by 0.03 eV.", "As the Fermi level rises through the gap, the defect's charge goes from +1 to −1. (+1/−1) lies 0.81 eV above the valence-band top and 0.51 eV below the conduction-band bottom. It takes more than one electron at once (negative U), and there the charge 0 lies 0.44 eV higher.", "Counting from the valence-band top, the study from r²SCAN's energies, in the same gap, has (+1/−1) at 0.70 eV.", "At a charge of +1, it has 1 Sb at 2.00 Å and 1 Cu at 2.40 Å, where Se had 4 Cu at 2.39 to 2.65 Å and 1 Sb at 2.65 Å (of which 3 Cu are now 3.33 to 3.97 Å away), and lies 0.9 Å off the site, and one Cu atom has moved 1.1 Å away from the defect's site. At a charge of −1, it has 2 Cu at 1.99 to 2.68 Å and 1 Sb at 2.29 Å, where Se had 4 Cu at 2.39 to 2.65 Å and 1 Sb at 2.65 Å (of which 2 Cu are now 2.93 to 3.42 Å away and 1 Sb is now 3.26 Å away), and lies 1.3 Å off the site, and one Cu atom has moved 1.4 Å off its site.", "At a charge of 0, HSE06 leaves a force of 0.7 eV/Å, net of any in the perfect cell, on an atom of a localised state that misses being stable by 0.44 eV, so that state might gain up to some tenths of an eV by relaxing."], "on_the_method": {"known_error": "Twenty donors' levels were 0.13 eV from measured ones on average, but the eight deeper than 0.1 eV were 0.3 off and the worst 1.2."}}, "run_times": {"this_property": ["Our DFT code, HSE06 single point with band energies (28 atoms, 36 k-points, bands at 4 k-points): 9.9 min on 32 vCPUs (AMD EPYC).", "Our DFT code, r²SCAN single point with band energies (28 atoms, 54 k-points, bands at 4 k-points): 16 s on 16 vCPUs (AMD EPYC).", "Our DFT code, r²SCAN DFPT Γ-point phonons, permittivity and Born charges with their ground state (28 atoms, 54 k-points, further k-points of its own for the field's response): 7.7 min on 16 vCPUs (AMD EPYC).", "pydefect, finite-size charge corrections, 13 runs: 2 to 3 s each on 4 vCPUs (Intel Xeon), summing to 30 s.", "Its runs, timed or not, include those on the perfect crystal, and the semilocal search for the defect's structures."]}}